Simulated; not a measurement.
{"formula": "IrSnBi", "space_group": "F-43m", "property": "Mössbauer parameters", "of": {"nucleus": "193Ir"}, "method": {"name": "r²SCAN", "program": "dft", "known_error": "In our tests its isomer shifts missed 7 measured ones by 0.12 mm/s on average, of a range of 2.5, but none was in an alloy."}, "notes": ["The parameters are for atoms at rest. They are calculated with harder PAW data than usual. Velocities are for the γ ray of 73 keV.", "The isomer shift is against Ir metal, from the density at the nucleus by a straight line that is fitted to the measured shifts of 7 sites. So few sites make the known error itself unsure, and five of them are complex ions, which we calculated in salts of our own choice.", "The values leave out spin–orbit coupling."], "structure": {"cell": {"a": 6.539}, "sites": [["Ir", "4a", 0, 0, 0], ["Sn", "4c", 0.25, 0.25, 0.25], ["Bi", "4d", 0.75, 0.75, 0.75]], "relaxed_in": "r²SCAN", "starting_structure": "a calculated one from the Alexandria database"}, "values": {"sites": {"Ir": {"isomer_shift_mm_per_s": -0.46, "quadrupole_splitting_mm_per_s": 0}}}, "ground_state": {"method": "r²SCAN", "program": "dft", "energy_above_hull_meV_per_atom": 131, "magnetic_order": "none"}, "notes_on_the_results": {"notes": ["By Löwdin's projections, Ir's d orbitals hold 8.25 electrons. These counts move charge from anions to cations, so they compare only between sites with like neighbours, and to about 0.03 electron.", "The remaining notes are on the crystal's structure and ground state.", "Spin–orbit coupling takes the ground state's density of states at the Fermi level from 0.58 to 0.44 per eV per atom."]}, "run_times": {"this_property": ["r²SCAN single point with electric field gradients, 2 runs (3 atoms, 800 eV cutoff): 63 s (18×18×18 k-mesh) and 1.9 min (24×24×24 k-mesh) on 4 vCPUs (Intel Xeon).", "r²SCAN single point (3 atoms, 15×15×15 k-mesh): 25 s on 4 vCPUs (Intel Xeon).", "Together these used 13 vCPU-minutes."]}}